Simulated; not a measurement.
{"formula": "YNi3Ga2", "space_group": "P6/mmm", "property": "optical response and colour of a metal", "method": {"name": "r²SCAN", "program": "dft", "known_error": "In our tests on 21 metals, its reflectance near 633 nm missed the measured one by 4 percentage points in the median, but by 19 to 28 in copper, TiN and AuAl₂, and in an earlier test by 38 in VN."}, "notes": ["The spectrum is that of independent particles, without local fields or spin–orbit coupling. The free electrons' damping isn't calculated, but taken as 0.1 eV. The transitions between bands are smeared by 0.1 eV, and their lifetimes, which would smooth peaks and dips, are left out.", "A reflectance is a flat surface's at normal incidence, and the colour is that of its mirror reflection in daylight. They and ε are means over polarisations. The film is free-standing and has that mean ε, and the sunlight is AM1.5G. The sphere is far smaller than the wavelength, and a value for a range is a mean over photon energy. The dip is the lowest clear local minimum from 390 to 750 nm, and its place is only rough.", "The lowest plasmon is taken as the first energy at which ε₁ rises through zero with an ε₂ under 2, or under 5 if that zero is sharp. The strongest peak of energy loss can lie far higher. Over 8 eV ε₁ often grazes zero, so the plasmon can be many eV wide, and another zero could have counted. Its energy hasn't been tested against measurement.", "The remaining notes are on the crystal's structure and ground state.", "A crystal with this formula and space group has been made, but this one began from another, predicted structure, and needn't have the same arrangement of atoms."], "structure": {"cell": {"a": 5.182, "c": 3.773}, "sites": [["Y", "1a", 0, 0, 0], ["Ni", "3g", 0.5, 0, 0.5], ["Ga", "2c", "1/3", "2/3", 0]], "relaxed_in": "r²SCAN", "starting_structure": "a calculated one from the Alexandria database"}, "values": {"unscreened_plasma_energy_of_free_electrons_eV": 5.29, "least_unscreened_plasma_energy_over_polarisations_eV": 3.64, "polarisation_of_plasmon_and_onset": "along c", "lowest_plasmon_eV": 15.69, "interband_onset_eV": null, "reflectance_percent": {"450 nm": 43, "550 nm": 40, "633 nm": 55, "650 nm": 58}, "permittivity_at_633_nm": {"ε1": -4.7, "ε2": 9.2}, "dip_in_reflectance": {"wavelength_nm": 520, "reflectance_percent": 36}, "interband_ε2": {"0.5 eV": 52, "0.75 eV": 47, "1 eV": 27, "1.25 eV": 21, "1.5 eV": 17, "2 eV": 8.7, "3 eV": 11, "5 eV": 7.7}, "plasmonic_quality_−ε1/ε2_at_633_nm": 0.51, "colour_CIELAB": {"L*": 71, "a*": 12, "b*": 1, "C*": 12}, "sunlight_absorbed_by_an_opaque_piece_percent": 40, "daylight_through_a_10_nm_film_percent": 44, "width_of_hyperbolic_range_eV": 0.0, "absorption_of_a_small_sphere_in_water_um2_per_um3": {"400 to 700 nm": 20, "700 to 1350 nm": 5.2}, "mean_interband_ε2_from_800_to_2500_nm": 31}, "ground_state": {"method": "r²SCAN", "program": "dft", "energy_above_hull_meV_per_atom": 9, "magnetic_order": "none"}, "notes_on_the_results": {"notes": ["The free electrons' plasma energy is 5.29 eV (3.6 across c and 7.6 along c). The plasmon is given for light polarised along c, where the crystal conducts best. That polarisation's ε₁ first rises through zero at 3.54 eV, but with an ε₂ of 8.1 that is too damped to count as a plasmon. The lowest zero that is sharp, or has little loss, is the plasmon at 15.69 eV.", "Up to 8 eV, the mean ε₂ of the transitions between bands has a local peak of 13 at 3.6 eV. For light polarised along c, the ε₂ of the transitions between bands is already over 1 at 0.3 eV, the lowest energy that is looked at, so no onset is given. A clear window, in which it stays under 1 just above the plasmon, is looked for only where the plasmon lies under 5 eV.", "At 633 nm, by axis, ε is −2.8 + 9.8i across c and −8.5 + 7.9i along c. Depending on the polarisation, it reflects 49% across c and 67% along c, a contrast of 18 points.", "Between 0.5 and 5 eV, a small sphere of it in water absorbs with its most prominent peak at 2.17 eV, where its cross-section for each volume is 24 μm² per μm³ and ε is −4.7 + 9.3i for the polarisation that absorbs most. By 5 eV that cross-section has risen further, to 65. The sphere's plasmon needs ε₁ near −3.5 and a small ε₂.", "From 2.18 eV to 3.54 eV, ε₁ is negative for one polarisation and positive for another, and that is the widest of several such stretches. But to count as hyperbolic it has to be larger in size than ε₂ in both, and no such range is 0.05 eV wide. Within that stretch it comes nearest at 3.32 eV, where ε is 5.4 + 11i across c and −3.6 + 9.1i along c.", "The remaining notes are on the crystal's structure and ground state.", "The crystal lies 9 meV per atom above another structure of this formula, one built by analogy with a form of TbNi₃Ga₂, in space group P-62m."]}, "run_times": {"this_property": ["r²SCAN single point with independent-particle optics (6 atoms, 972 k-points, 96 bands, k·p interpolation between the k-points): 91 s on 4 vCPUs (Intel Xeon)."]}}